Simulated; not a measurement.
{"formula": "Ni3S4", "space_group": "Fd-3m", "property": "magnetic ordering temperature, exchange couplings and magnons", "method": {"name": "r²SCAN linear response, with a classical Monte Carlo", "program": "The DFT code and UppASD 6.0.2"}, "notes": ["The spins are turned slightly, with all the electrons free to relax, and the energy is mapped on E = −Σ J e·e over pairs of unit vectors, so a positive J favours parallel spins.", "The Curie–Weiss temperature is much rougher than an ordering temperature, and can have the wrong sign where couplings compete.", "A coupling's neighbours are the number of such pairs that an atom of its first site has, on average.", "An element's sites are numbered as they come in the structure.", "The remaining notes are on the crystal's structure and ground state.", "Without a U, r²SCAN can turn an insulating sulfide or selenide with moments into a metal, as r²SCAN did GaV₄S₈ in our tests, though most such metals had no gap in HSE06 either."], "caution": "Some of these results are doubtful; see the notes after them.", "structure": {"origin_choice": 2, "cell": {"a": 9.419}, "sites": [["Ni", "8a", 0.125, 0.125, 0.125], ["Ni", "16d", 0.5, 0.5, 0.5], ["S", "32e", 0.2582, 0.2582, 0.2582]], "relaxed_in": "r²SCAN", "starting_structure": "a measured one from the Crystallography Open Database"}, "values": {"curie_temperature_K": 220, "mean_field_temperature_K": 283, "curie_weiss_temperature_K": -299, "model_keeps_the_order": true, "magnon_bandwidth_meV": 392, "spin_wave_stiffness_meV_Å2": 6010, "exchange_stiffness_pJ_per_m": 5.0, "mean_spins_with_what_they_induce_μB": {"Ni1": 0.56, "Ni2": 0.39}, "chief_couplings": [{"pair": "Ni2–Ni2", "distance_Å": 3.33, "neighbours": 6, "spins": "parallel", "J_meV": 0.01}, {"pair": "Ni2–Ni2", "distance_Å": 5.77, "neighbours": 12, "spins": "parallel", "J_meV": -1.0}, {"pair": "Ni2–Ni2", "distance_Å": 6.66, "neighbours": 6, "spins": "parallel", "J_meV": 2.0}, {"pair": "Ni2–Ni2", "distance_Å": 6.66, "neighbours": 6, "spins": "parallel", "J_meV": 0.3}, {"pair": "Ni1–Ni2", "distance_Å": 3.9, "neighbours": 12, "spins": "opposed", "J_meV": -9.1}, {"pair": "Ni1–Ni2", "distance_Å": 6.12, "neighbours": 4, "spins": "opposed", "J_meV": -1.5}, {"pair": "Ni1–Ni2", "distance_Å": 6.12, "neighbours": 12, "spins": "opposed", "J_meV": 0.5}, {"pair": "Ni1–Ni1", "distance_Å": 4.08, "neighbours": 4, "spins": "parallel", "J_meV": 1.5}, {"pair": "Ni1–Ni1", "distance_Å": 6.66, "neighbours": 12, "spins": "parallel", "J_meV": -1.7}]}, "measured": ["The measured magnetic order is ferrimagnetic, by magnetic measurements, on a sample made from aqueous solutions, at low temperature (Manthiram and Jeong, Journal of Solid State Chemistry, 1999).", "The measured Curie temperature is about 20 K (quoted by Ghalawat et al., arXiv:2501.16242, 2025).", "A real order can be non-collinear, or repeat over a longer distance than any of the few arrangements that are calculated."], "ground_state": {"method": "r²SCAN", "program": "dft", "energy_above_hull_meV_per_atom": 0, "magnetic_order": "ferrimagnetic"}, "notes_on_the_results": {"notes": ["In this calculation it is a metal.", "All of one atom's couplings add up to: Ni1 +85.2, Ni2 +66.4 meV. In such a sum each counts as positive where it favours this order. The model fades them out between 12 and 24 Å, and each sum is of the faded ones, though the chief couplings are given whole. In the model, parallel spins lie 70 meV per spin above this order, with the structure held.", "In the model this order is stable against every small turn, so no spiral, canting or other order lies lower.", "Moments this small change their size as they turn, which the model leaves out, so the temperatures may be wrong by a factor of two or more. In a ferrimagnet the Curie–Weiss temperature describes only the susceptibility far above the transition, and says little about the transition itself.", "The magnons are from linear spin-wave theory without anisotropy. The higher magnons would be broadened by the electrons' spin flips. The model holds these small moments at a fixed size, so its magnons may be far off.", "The response is on a k-mesh of 432 points, with a smearing of 0.1 eV.", "A metal's distant couplings converge slowly. In our test on 142 metals of up to 16 atoms, by the force theorem, a k-mesh 1.5 times as fine, with the couplings faded out by 36 Å, changed the mean-field temperature by a median 1%. It changed those stiffnesses and magnon speeds that we would give as values by a median 3%, and one in ten by over 14%, and it reversed the order's stability against small turns in 9 of the metals.", "The remaining notes are on the crystal's structure and ground state.", "DFT often gives a metal weak moments that the real one lacks, so this one's may not be real."]}, "run_times": {"this_property": ["r²SCAN single point (14 atoms, 4×4×4 k-mesh, spin-polarised, light settings): 22 s on 4 vCPUs (AMD EPYC).", "r²SCAN single point with exchange couplings (14 atoms, 432 k-points, spin-polarised): 6.7 min on 8 vCPUs (Intel Xeon).", "UppASD, classical Heisenberg Monte Carlo temperature scan with the model's ground state and spin waves (6 spins and 4,956 couplings per cell, supercells of some thousands of spins): 5.7 min on 4 vCPUs (AMD EPYC).", "Together these used 78 vCPU-minutes."]}}